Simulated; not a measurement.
{"formula": "MgGa2Se2S2", "space_group": "R-3m", "property": "effective masses", "method": {"name": "r²SCAN+rVV10 without spin–orbit coupling or phonons, as the bare bands' conductivity masses, averaged over each edge's carriers at 300 K", "program": "The DFT code and BoltzTraP2 26.3.1", "known_error": "In our tests against HSE06 with spin–orbit coupling, r²SCAN's mean masses were 8% off for the electrons of 12 semiconductors and 13% off for the holes of nine, which were mostly too light."}, "notes": ["A carrier's mass is the harmonic mean over directions.", "The distance to the next band is the least at one k-point, among the states within 0.1 eV of the edge.", "Spin–orbit coupling splits a degenerate valence top, and can make the holes' density-of-states mass lighter.", "The remaining notes are on the crystal's structure and ground state.", "The gap in r²SCAN+rVV10 is typically 20 to 30% too narrow, by our tests."], "structure": {"cell": {"a": 3.806, "c": 37.604}, "sites": [["Mg", "3a", 0, 0, 0], ["Ga", "6c", 0, 0, 0.2401], ["Se", "6c", 0, 0, 0.1227], ["S", "6c", 0, 0, 0.2982]], "relaxed_in": "r²SCAN+rVV10", "starting_structure": "a calculated one, made by putting other elements into a structure from the Materials Project or the Crystallography Open Database and relaxing it with the learned potential PET-OMat"}, "values": {"electron_mass_mₑ": 0.18, "electron_masses_by_direction_mₑ": {"in the ab plane": 0.15, "along c": 0.33}, "electron_density_of_states_mass_mₑ": 0.18, "effective_density_of_conduction_states_at_300_K_per_cm3": 2e+18, "conduction_bottom_at": "Γ", "distance_to_the_next_conduction_band_eV": 0.61, "hole_mass_mₑ": 2.6, "hole_masses_by_direction_mₑ": {"in the ab plane": 1.8, "along c": 42}, "hole_density_of_states_mass_mₑ": 6.3, "effective_density_of_valence_states_at_300_K_per_cm3": 3.9e+20, "valence_top_at": "Γ", "distance_to_the_next_valence_band_eV": 0.0}, "ground_state": {"method": "r²SCAN+rVV10", "program": "dft", "energy_above_hull_meV_per_atom": 0, "magnetic_order": "none"}, "notes_on_the_results": {"notes": ["Two bands meet at the valence top."]}, "run_times": {"this_property": ["r²SCAN+rVV10 single point with band energies, 2 runs (7 atoms, 100 k-points): 9 s (bands at 49 k-points) and 11 s (bands at 76 k-points) on 4 vCPUs (AMD EPYC).", "r²SCAN+rVV10 single point with band energies, 4 runs (7 atoms, 100 k-points): from 7 s (bands at 320 k-points) to 9 s (bands at 188 k-points) on 16 vCPUs, summing to 32 s.", "BoltzTraP2, band interpolation and Boltzmann transport (7 atoms, 5 bands, 538 irreducible k-points): 21 s on 4 vCPUs (Intel Xeon).", "Together these used 11 vCPU-minutes."]}}